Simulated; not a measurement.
{"formula": "HgZnSe2", "space_group": "Pna2_1", "property": "Seebeck coefficient against doping and temperature", "of": {"carriers": "electrons"}, "method": {"name": "Boltzmann equation at a constant relaxation time, on HSE06's bands with spin–orbit coupling, as our own script fitted them to its levels and r²SCAN's", "program": "The DFT code and BoltzTraP2 26.3.1", "known_error": "In our tests on 16 doped crystals with gaps under 1 eV in r²SCAN, it missed 66 measured coefficients by 20 μV/K in the median, and nine in ten by under 70. Our checks add no k-points between the lines that a note describes, so a value can occasionally be off by several times what they show, above all where many bands cross near an edge, as in a supercell."}, "notes": ["Each mass is that of one parabolic band with as many electrons and the same conductivity or Seebeck coefficient.", "The values without an axis are for grains of all orientations side by side.", "While one sign of carrier conducts, the coefficient depends on how the relaxation time changes with energy, and not on its length. The second set of values has scattering in proportion to the density of states, which in doped crystals missed measurements by more, nearly always falling short, and sometimes had the wrong sign.", "The highest power factor is sought among the dopings of 10¹⁷ to 10²¹ per cm³ that give the coefficient the carriers' own sign, and leave the Fermi level within 0.5 eV of the gap.", "Doping only moves the Fermi level in the static crystal's bands, which is crude at 10²¹ per cm³. Phonon drag and polarons are left out, and whether the crystal can be so doped or so heated isn't calculated.", "The remaining notes are on the crystal's structure and ground state.", "Without spin–orbit coupling, a narrow gap in r²SCAN+rVV10 of a compound of Sb, Te, Hg or Tl can be too wide as well as too narrow."], "values": {"net_doping_per_cm3": [1e+18, 1e+19, 1e+20, 1e+21], "seebeck_coefficient_microvolt_per_K": {"300 K": [-182, -60, null, null], "600 K": [-272, -112, null, null], "900 K": [-330, -156, null, null]}, "seebeck_coefficient_with_scattering_by_density_of_states_microvolt_per_K": {"300 K": [null, -28, null, null], "600 K": [-212, -61, null, null], "900 K": [-264, -94, null, null]}, "seebeck_coefficient_by_axis_microvolt_per_K": {"a": {"300 K": [-181, -59, null, null], "600 K": [-271, -111, null, null], "900 K": [-329, -154, null, null]}, "b": {"300 K": [null, -60, null, null], "600 K": [null, -112, null, null], "900 K": [-330, -155, null, null]}, "c": {"300 K": [-182, -60, null, null], "600 K": [-273, -113, null, null], "900 K": [-332, -157, null, null]}}, "conductivity_over_relaxation_time_1e18_per_ohm_m_s": {"300 K": [0.31, 2.5, null, null], "600 K": [0.28, 2.4, null, null], "900 K": [0.25, 2.3, null, null]}, "conductivity_over_relaxation_time_by_axis_1e18_per_ohm_m_s": {"a": {"300 K": [0.29, 2.3, null, null], "600 K": [0.26, 2.2, null, null], "900 K": [0.23, 2.1, null, null]}, "b": {"300 K": [null, 2.5, null, null], "600 K": [null, 2.4, null, null], "900 K": [0.25, 2.2, null, null]}, "c": {"300 K": [0.33, 2.8, null, null], "600 K": [0.3, 2.6, null, null], "900 K": [0.27, 2.5, null, null]}}, "undoped_seebeck_coefficient_microvolt_per_K": {"600 K": -658, "900 K": -438}, "undoped_seebeck_coefficient_with_scattering_by_density_of_states_microvolt_per_K": {"600 K": -803, "900 K": -529}, "undoped_seebeck_coefficient_by_axis_microvolt_per_K": {"a": {"600 K": -623, "900 K": -415}, "b": {"600 K": null, "900 K": -434}, "c": {"600 K": -697, "900 K": -461}}, "undoped_conductivity_over_relaxation_time_1e18_per_ohm_m_s": {"600 K": 0.00029, "900 K": 0.012}, "undoped_conductivity_over_relaxation_time_by_axis_1e18_per_ohm_m_s": {"a": {"600 K": 0.00027, "900 K": 0.011}, "b": {"600 K": null, "900 K": 0.012}, "c": {"600 K": 0.0003, "900 K": 0.013}}, "undoped_carriers_of_each_sign_per_cm3": {"600 K": 900000000000000.0, "900 K": 4.2e+16}, "fermi_level_above_the_conduction_band_bottom_eV": {"300 K": [0.03, 0.18, null, null], "600 K": [-0.02, 0.16, null, null], "900 K": [-0.1, 0.13, null, null]}, "conductivity_mass_in_electron_masses": {"300 K": [0.091, 0.11, null, null], "600 K": [0.1, 0.12, null, null], "900 K": [0.11, 0.12, null, null]}, "seebeck_mass_in_electron_masses": {"300 K": [0.082, 0.094, null, null], "600 K": [0.088, 0.096, null, null], "900 K": [0.093, 0.1, null, null]}, "highest_power_factor_over_relaxation_time_1e10_W_per_m_K2_s": {"300 K": 1.1, "600 K": 3.1, "900 K": 5.6}, "doping_at_that_power_factor_per_cm3": {"300 K": 2e+18, "600 K": 7e+18, "900 K": 1e+19}, "seebeck_coefficient_at_that_power_factor_microvolt_per_K": {"300 K": -132, "600 K": -132, "900 K": -134}, "gap_of_these_bands_eV": 0.97}, "structure": {"cell": {"a": 7.162, "b": 8.323, "c": 6.83}, "sites": [["Hg", "4a", 0.0875, 0.1241, 0], ["Zn", "4a", 0.0788, 0.6255, 0.0027], ["Se", "4a", 0.0678, 0.6113, 0.6452], ["Se", "4a", 0.0963, 0.1387, 0.6113]], "relaxed_in": "r²SCAN+rVV10", "starting_structure": "a calculated one from the Alexandria database"}, "ground_state": {"method": "r²SCAN+rVV10", "program": "dft", "energy_above_hull_meV_per_atom": 20, "magnetic_order": "none"}, "notes_on_the_results": {"notes": ["The bands are r²SCAN's, corrected by a fit to HSE06's own levels at 36 k-points. Near the edges the fit misses a point that is left out of it by about 4 meV, on average.", "The bands have a gap of 0.97 eV, against a gap of 0.45 eV in r²SCAN with spin–orbit coupling. HSE06 was made self-consistent on a thin k-mesh, which can widen a narrow gap by about 0.05 eV.", "Within 0.3 eV of their bottom, the conduction bands have minima at Γ (one valley).", "The sums count the calculated bands' states within 1.2 eV of the band edges, with BoltzTraP2's limit on the Fermi function's argument (fd._FD_XMAX) set to 60. For the second set, our script finds the mean squared velocity at each energy in bins of 0.005 meV, on up to eight randomly shifted k-meshes.", "BoltzTraP2 interpolated the bands from 441 k-points that symmetry leaves distinct, and misses further points near the edges by about 1 meV. The crystal's lattice planes lie up to 8.3 Å apart, so each k-point near a band edge was put on a line of 12 across the zone, at right angles to those planes. As a check, the sums were repeated with lines of half as many, and with a Fourier series that is smoother from one line to the next, each time with other random shifts. That changes the given tables of Seebeck coefficients and conductivities by 5% or less, with a coefficient's size taken as at least 86 μV/K and at most 500. Any that it changes by over 5%, or doesn't give, is null, as is an axis's coefficient wherever its conductivity is. So is any mass or power factor that rests on one, or itself changes by over 10%, or whose best doping isn't settled.", "The undoped values hang on the gap, and the coefficient above all on the assumption that electrons and holes have the same relaxation time. At 600 and 900 K they hold only for a perfect crystal, since a real one's defects can outnumber so few carriers. At 300 K so few carriers cross the gap that they aren't given.", "A Seebeck coefficient is also null where the Fermi level would lie over 0.5 eV beyond the gap, which wasn't calculated."]}, "run_times": {"this_property": ["r²SCAN single point, 2 runs (16 atoms): 31 s (36 k-points) and 46 s (96 k-points) on 4 vCPUs (AMD EPYC).", "r²SCAN single point with band energies (16 atoms, 72 k-points, bands at 93 k-points): 37 s on 16 vCPUs (AMD EPYC).", "r²SCAN single point with band energies (16 atoms, 72 k-points, bands at 4 k-points): 61 s on 4 vCPUs (AMD EPYC).", "r²SCAN+SOC single point with band energies, 8 runs (16 atoms, 48 k-points): from 23 s (bands at 6 k-points) to 93 s (bands at 52 k-points) on 16 vCPUs (AMD EPYC), summing to 6.5 min.", "Gaussian-process model of a hybrid's correction to the bands, 3 runs: 1 s each on 4 vCPUs (AMD EPYC), summing to 3 s.", "HSE06+SOC single point with band energies, 5 runs (16 atoms, 12 k-points, bands at 6 k-points, light settings): 2.2 to 2.5 min each on 32 vCPUs (AMD EPYC), summing to 12 min.", "r²SCAN+SOC single point with band energies, 6 runs (16 atoms, 48 k-points, bands at 54 k-points): 3.4 to 8.6 min each on 16 vCPUs (Intel Xeon), summing to 37 min.", "BoltzTraP2, band interpolation and Boltzmann transport, 3 runs (16 atoms, 14 bands): from 14 s (441 irreducible k-points) to 23 s (342 irreducible k-points) on 4 vCPUs (AMD EPYC), summing to 54 s.", "BoltzTraP2, band interpolation and search for valleys (16 atoms, 14 bands, 123 irreducible k-points): 7 s on 4 vCPUs (AMD EPYC).", "Together these used 18 vCPU-hours."]}}